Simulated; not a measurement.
{"formula": "Sc2PdSn2", "space_group": "C2/m", "property": "magnetic moments under pressure", "method": {"name": "r²SCAN, from cells of slightly less and more volume with the shape and atoms relaxed, at 0 K", "program": "dft", "known_error": "In our tests of r²SCAN on three strongly magnetic metals, the net moment's fall with pressure was within 12% of the measured one in two of them, but three times too small in YFe₂, and in 29 crystals whose d ln m/d ln V was 1 or more, another meta-GGA found no magnetic order in half, and typically differed by a factor of two in the rest."}, "notes": ["The values leave out spin–orbit coupling."], "caution": "The crystal's structure or ground state is in some doubt; see the notes after the results.", "structure": {"cell": {"a": 10.589, "b": 4.394, "c": 10.305, "beta": 115.29}, "sites": [["Sc", "4i", -0.0125, 0, 0.1659], ["Sc", "4i", 0.1714, 0, 0.6088], ["Pd", "4i", 0.2911, 0, 0.1653], ["Sn", "4i", 0.3515, 0, 0.9273], ["Sn", "4i", 0.4546, 0, 0.6164]], "relaxed_in": "r²SCAN", "starting_structure": "a guess, made by putting other elements into a known structure and scaling its cell"}, "values": {"log_moment_slope_with_log_volume": 0.01, "hydrostatic_bulk_modulus_GPa": 88.5}, "ground_state": {"method": "r²SCAN", "program": "dft", "energy_above_hull_meV_per_atom": 60, "magnetic_order": "ferromagnetic", "kind_of_order_is_decided_in_this_method": false}, "notes_on_the_results": {"notes": ["With 2% less and more volume (steps of 0.02 in ln V), and the shape and atoms relaxed, in the same magnetic order, the pressure changes by +1.85 and −1.69 GPa, which is a bulk modulus of 88.5 GPa. Each 1% of volume changes a by 0.35%, b by 0.29% and c by 0.40%, and the angles too.", "The integral of the spin density's size, which is 0.07 μB per atom, changes by +0.14% when squeezed and by +0.19% when stretched, so d ln m/d ln V is 0.01. The net moment changes by +0.003 and −0.002 μB per formula unit.", "The remaining notes are on the crystal's structure and ground state.", "The magnetic order is undecided, since the lowest states are too close to rank with confidence. DFT often gives a metal weak moments that the real one lacks, so this one's may not be real."]}, "run_times": {"this_property": ["r²SCAN relaxation in a fixed cell, 9 runs (10 atoms, 480 k-points, spin-polarised): from 82 s (3 steps) to 3.0 min (5 steps) on 16 vCPUs (Intel Xeon), summing to 21 min."]}}